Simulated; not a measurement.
{"formula": "YCuSnSe3", "space_group": "P2_1/m", "property": "band gap", "method": {"name": "HSE06, without phonons or spin–orbit coupling, but for the values that name the coupling", "program": "dft", "known_error": "In our tests on 80 compounds of Cu or Ag, HSE06 missed the measured gap by 0.35 eV on average, and was usually too narrow."}, "notes": ["HSE06's band edges were sought on its k-mesh, at points where the ground state's bands lie at or near their edges, and where its own levels pointed to a narrower gap. So a place that symmetry doesn't fix is usually taken from those bands, and is only rough.", "The change that spin–orbit coupling makes to the gap is from HSE06 made self-consistent with it.", "Coordinates of k are in the reciprocal axes of the conventional cell."], "caution": "The crystal's structure or ground state is in some doubt; see the notes after the results.", "values": {"band_gap_eV": 1.72, "gap_type": "indirect", "valence_top_at": "near k = (0.36, 0.07, −0.45)", "conduction_bottom_at": "near k = (0, 0, 0.17)", "least_direct_gap_eV": 1.86, "least_direct_gap_at": "near k = (0, 0, 0.17)", "band_gap_with_spin_orbit_eV": 1.7, "least_direct_gap_with_spin_orbit_eV": 1.84}, "structure": {"cell": {"a": 8.479, "b": 4.022, "c": 8.912, "beta": 103.37}, "sites": [["Y", "2e", 0.1727, 0.25, 0.1702], ["Cu", "2e", 0.578, 0.25, 0.5773], ["Sn", "2e", 0.684, 0.25, 0.2372], ["Se", "2e", 0.0693, 0.25, 0.8363], ["Se", "2e", 0.2763, 0.25, 0.4945], ["Se", "2e", 0.5992, 0.25, 0.8618]], "relaxed_in": "r²SCAN", "starting_structure": "a calculated one from the Open Quantum Materials Database"}, "ground_state": {"method": "r²SCAN", "program": "dft", "energy_above_hull_meV_per_atom": 57, "band_gap_eV": 1.22, "band_gap_with_spin_orbit_eV": 1.2, "magnetic_order": "none"}, "notes_on_the_results": {"notes": ["The remaining notes are on the crystal's structure and ground state.", "The crystal's relaxation moved far from the starting structure."]}, "run_times": {"this_property": ["HSE06 single point with band energies, 2 runs (12 atoms): 12 s (12 k-points, bands at 2 k-points) and 25 s (48 k-points, bands at 5 k-points) on 16 vCPUs (AMD EPYC).", "HSE06+SOC single point with band energies (12 atoms, 12 k-points, bands at 2 k-points): 89 s on 32 vCPUs (Intel Xeon).", "Together these used 57 vCPU-minutes."]}}